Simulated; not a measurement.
{"material": "amorphous SiO₂/largely crystalline HfO₂ with an oxide layer of 50% La and 50% Lu, at 10.9×10¹⁴ cations/cm²", "family": "thinner and thicker dipole layers between amorphous silica and largely crystalline hafnia", "design": {"dopant": "La", "codopant": "Lu", "share": 50, "cations": 12}, "added_cations_1e14_per_cm2": {"La": 5.44, "Lu": 5.44}, "method": "Learned potentials made this structure. NEP89 quenched the two films, and PET-MAD relaxed them, and then, with every mass set to 25 u, melted the middle of the stack at 5000 K, held it at 3200 K for 4.5 ps, cooled it to 1400 K in 9 ps and then to 100 K, and relaxed it. r²SCAN at 500 eV (PAW, Γ point, dipole correction) then relaxed it for up to 12 steps, towards 0.12 eV/Å. Atoms tagged 0 stayed where the potentials put them, and those tagged 2 moved as one body. The undoped stacks' and crystalline oxides' values were calculated beforehand in the DFT code, with the same PAW files. A threshold shift is the vacuum step of a blank, which is the same stack with a layer of HfO₂, less this stack's. The blank's layer has as many cations as this one. What HSE06 adds to the blank is taken from a blank with eight. No cell was tested for whether bonds still join the silica to the hafnia.", "check_against_measurements": "At this dose the method failed its check. With La, Al and Y, mean shifts from the blank were 0.37 V off, where predicting no shift gives 0.29, though the three came out in the measured order. From the stack with no layer, which wasn't the check's zero, they were 0.20 V off. The measured values were interpolated or scaled from other doses, and the other elements and quantities are unchecked at this one. Measured with La alone, in other stacks: −55 mV for each 10¹⁴/cm² (Suarez-Segovia et al., IEEE Electron Device Letters), and −0.35 V from a cap of unknown dose (Sato et al., VLSI Symposium 2008). No measured shift was compared for Lu.", "limits": "There is no silicon channel, gate metal or fixed charge, and the layer was put at the interface by hand. The potentials have no explicit long-range electrostatics. PET-MAD's energies favour large dipoles more than r²SCAN's do, so it probably exaggerates differences between layers. The slab's free faces can set its gap. The melt's height is fixed by an assumed volume for each oxide, which the added thickness mostly repeats.", "note": "This is one small glass. Its step scatters from glass to glass by 0.6 to 1.2 V, depending on the layer, so only the mean of many is a prediction. A state's shares are as the DFT code divides it among the atoms, and another division would give other shares.", "zero_of_the_shifts": "The blank only adds HfO₂ to HfO₂, which should shift nothing, yet its vacuum step lies 0.41 ± 0.05 V from that of the stack with no layer, for an unknown cause. So the zero of these shifts is unsure by about that much, and those from the blank were mostly more negative than the measured ones.", "threshold_shift_of_all_cells_V": {"mean": -0.626, "standard_error": 0.07, "cells": 127, "mean_from_the_stack_with_no_layer": -0.213}, "r2SCAN": {"vacuum_step_hafnia_less_silica_eV": -0.577, "slab_gap_eV": 4.062, "highest_filled_state_shares": {"Si": 0.0, "O": 0.91, "Hf": 0.04, "La": 0.0, "Lu": 0.04}, "lowest_empty_state_shares": {"Si": 0.01, "O": 0.11, "Hf": 0.01, "La": 0.87, "Lu": 0.0}, "threshold_shift_V": -1.651, "largest_force_left_eV_per_angstrom": 0.103, "dopants": {"La": {"effective_coordination_number": 4.96, "oxygen_bond_angstrom": 2.393, "share_of_its_oxygens_on_Si": 0.57, "share_of_its_oxygens_on_Hf": 0.52}, "Lu": {"effective_coordination_number": 5.52, "oxygen_bond_angstrom": 2.199, "share_of_its_oxygens_on_Si": 0.11, "share_of_its_oxygens_on_Hf": 0.93}}, "Si_O_Si_bridges": 40, "oxygens_on_one_Si": 16, "O_O_bonds": 0}, "structure_from_the_learned_potentials": {"cell_angstrom": [10.5, 10.5, 31.0], "elements": "Si O O O O O O Si O Si O O Si O Si Si O O O O O O O Si O Si Si Si O Si O O Si O Si O O O Si Si O O O O O O Si Si O O O O O O Si Si O O O O O Si Si O O O O Si O Si O Si O Hf Hf O Hf Hf Hf O O Hf Hf O O Hf Hf O Hf O O O O O O O Hf O Hf Hf O O O Hf O O O O O O Hf O O Hf O O O Hf O O O Hf O O O Hf O Hf O O O O O O O Hf Hf O Hf Hf O O O O O O O La Lu O O O La La O O Lu O La O Lu Lu O O O Lu O La Lu La O O O O", "tags": "000101010101000101100110101010011100000101101001111000110010110010111110122221212221221211212122211112212211221111111222222112211121212112212111111111111111111111111111111111", "positions_angstrom": [[4.192, 7.309, 6.39], [10.113, 2.678, 7.066], [5.676, 0.878, 5.268], [3.918, 0.297, 14.523], [7.445, 2.252, 6.773], [8.852, 5.987, 12.45], [2.158, 2.069, 6.544], [9.533, 6.269, 13.897], [2.629, 6.923, 6.162], [4.739, 9.476, 14.064], [1.363, 6.406, 8.49], [2.501, 5.512, 10.803], [7.486, 5.762, 8.724], [6.693, 7.176, 8.611], [5.198, 10.013, 6.087], [8.935, 0.189, 9.838], [8.448, 8.192, 6.523], [7.746, 5.136, 10.192], [10.421, 5.247, 10.456], [10.499, 6.681, 6.122], [5.989, 3.708, 5.4], [3.894, 3.343, 9.961], [0.838, 7.674, 10.711], [3.377, 1.341, 7.34], [2.356, 7.348, 20.332], [1.363, 6.176, 6.862], [10.085, 9.29, 13.938], [5.959, 2.256, 6.15], [9.292, 7.876, 14.127], [1.162, 3.162, 7.226], [6.44, 9.789, 7.108], [8.904, 3.437, 11.754], [1.198, 6.188, 10.093], [0.024, 10.248, 10.063], [8.837, 1.728, 7.37], [5.156, 6.067, 6.03], [8.263, 9.516, 8.926], [6.666, 4.734, 7.77], [5.213, 7.354, 9.228], [2.628, 2.934, 17.502], [4.788, 8.552, 5.483], [7.107, 1.836, 13.448], [4.898, 5.918, 9.997], [4.737, 2.256, 7.25], [4.867, 0.573, 11.214], [1.644, 3.34, 8.781], [6.424, 5.077, 6.176], [4.151, 9.62, 11.195], [0.306, 9.612, 12.491], [6.346, 9.754, 13.891], [1.231, 2.724, 18.324], [8.926, 6.031, 8.04], [8.643, 1.626, 8.978], [3.774, 10.405, 6.756], [7.297, 0.468, 14.355], [9.028, 4.948, 11.216], [4.245, 7.67, 7.987], [7.83, 5.786, 5.675], [4.981, 8.608, 10.214], [1.404, 4.589, 6.539], [2.955, 1.666, 16.557], [0.971, 9.257, 10.992], [8.938, 6.659, 6.53], [8.978, 0.225, 6.758], [2.524, 9.66, 10.88], [2.813, 1.052, 8.837], [1.244, 2.956, 14.112], [2.536, 2.404, 9.781], [1.775, 2.1, 11.156], [3.993, 4.786, 10.823], [0.572, 5.805, 14.039], [8.029, 9.513, 7.316], [7.554, 3.534, 17.907], [9.583, 1.601, 25.306], [4.335, 9.434, 24.205], [0.837, 7.995, 25.729], [6.084, 1.599, 25.306], [5.476, 7.66, 16.82], [9.583, 6.85, 25.305], [2.548, 10.088, 19.968], [2.585, 8.318, 23.912], [7.833, 9.437, 24.208], [2.585, 6.847, 25.302], [7.594, 6.808, 21.536], [0.831, 5.554, 25.671], [0.834, 4.184, 24.203], [9.602, 0.643, 21.594], [7.829, 5.557, 25.678], [2.714, 0.646, 21.685], [7.828, 1.724, 21.697], [7.835, 2.749, 25.732], [9.493, 2.103, 19.787], [6.085, 3.07, 23.917], [4.504, 8.312, 15.197], [7.836, 7.998, 25.732], [4.334, 7.995, 25.731], [7.833, 4.187, 24.206], [0.958, 1.753, 21.566], [0.493, 4.368, 15.486], [6.085, 0.572, 21.474], [7.939, 9.754, 22.098], [2.584, 3.067, 23.911], [4.332, 2.746, 25.73], [5.408, 4.514, 17.874], [7.829, 0.308, 25.681], [9.572, 0.348, 23.721], [7.785, 4.293, 22.012], [0.218, 5.537, 17.187], [0.837, 2.746, 25.73], [2.58, 0.343, 23.72], [2.781, 5.736, 21.553], [4.614, 6.84, 21.198], [6.665, 5.951, 16.971], [7.667, 3.086, 20.113], [2.347, 4.168, 16.407], [4.322, 9.657, 22.047], [0.793, 4.776, 22.044], [0.835, 9.434, 24.204], [9.583, 8.322, 23.917], [6.08, 0.347, 23.72], [0.831, 0.305, 25.673], [4.334, 4.185, 24.203], [2.581, 5.593, 23.719], [4.2, 6.23, 17.814], [4.497, 9.09, 17.922], [6.084, 6.847, 25.305], [6.078, 5.596, 23.719], [6.014, 5.52, 21.62], [6.369, 1.646, 19.617], [0.864, 9.703, 22.07], [4.335, 0.304, 25.676], [9.702, 2.913, 16.133], [6.085, 8.32, 23.917], [8.435, 0.384, 17.833], [9.572, 5.597, 23.72], [9.375, 5.762, 21.644], [9.87, 1.719, 17.777], [9.584, 3.071, 23.917], [2.584, 1.598, 25.303], [0.917, 8.782, 20.132], [4.334, 5.553, 25.675], [4.278, 4.468, 22.103], [8.655, 7.445, 18.579], [0.667, 9.348, 15.095], [0.511, 0.249, 17.367], [9.347, 4.695, 19.891], [2.243, 4.837, 19.868], [6.456, 2.178, 11.229], [8.691, 5.51, 17.903], [10.156, 7.397, 20.942], [4.204, 8.904, 12.658], [6.985, 8.872, 16.886], [3.575, 2.685, 14.457], [10.464, 1.878, 12.438], [6.236, 4.653, 19.805], [6.215, 9.58, 19.987], [2.038, 6.184, 18.23], [8.31, 0.596, 11.244], [9.43, 8.932, 17.047], [6.88, 1.035, 15.814], [4.219, 8.645, 20.118], [0.708, 3.43, 20.301], [8.919, 10.472, 14.193], [4.639, 4.206, 12.194], [5.226, 3.682, 15.968], [6.365, 0.22, 17.896], [3.896, 3.298, 18.402], [7.388, 3.429, 15.403], [8.082, 8.472, 20.367], [2.491, 9.886, 16.566], [9.708, 9.903, 20.0], [4.37, 1.649, 21.509], [8.879, 5.327, 15.071], [1.182, 8.194, 18.122]]}, "structure_after_r2SCAN": {"cell_angstrom": [10.5, 10.5, 31.0], "elements": "Si O O O O O O Si O Si O O Si O Si Si O O O O O O O Si O Si Si Si O Si O O Si O Si O O O Si Si O O O O O O Si Si O O O O O O Si Si O O O O O Si Si O O O O Si O Si O Si O Hf Hf O Hf Hf Hf O O Hf Hf O O Hf Hf O Hf O O O O O O O Hf O Hf Hf O O O Hf O O O O O O Hf O O Hf O O O Hf O O O Hf O O O Hf O Hf O O O O O O O Hf Hf O Hf Hf O O O O O O O La Lu O O O La La O O Lu O La O Lu Lu O O O Lu O La Lu La O O O O", "tags": "000101010101000101100110101010011100000101101001111000110010110010111110122221212221221211212122211112212211221111111222222112211121212112212111111111111111111111111111111111", "positions_angstrom": [[4.192, 7.309, 6.39], [10.113, 2.678, 7.066], [5.676, 0.878, 5.268], [3.962, 0.71, 14.24], [7.445, 2.252, 6.773], [8.725, 6.066, 12.452], [2.158, 2.069, 6.544], [9.55, 6.593, 13.764], [2.629, 6.923, 6.162], [4.77, 9.86, 13.882], [1.363, 6.406, 8.49], [2.462, 5.598, 10.791], [7.486, 5.762, 8.724], [6.693, 7.176, 8.611], [5.198, 10.013, 6.087], [8.989, 0.178, 9.81], [8.448, 8.192, 6.523], [7.734, 5.113, 10.185], [10.378, 5.412, 10.461], [10.499, 6.681, 6.122], [5.989, 3.708, 5.4], [3.886, 3.42, 9.956], [0.854, 7.801, 10.67], [3.377, 1.341, 7.34], [2.53, 8.003, 20.117], [1.363, 6.176, 6.862], [10.121, 9.587, 13.744], [5.959, 2.256, 6.15], [9.294, 8.201, 13.81], [1.162, 3.162, 7.226], [6.44, 9.789, 7.108], [9.03, 3.533, 11.773], [1.178, 6.302, 10.097], [0.081, 10.286, 9.865], [8.837, 1.728, 7.37], [5.156, 6.067, 6.03], [8.263, 9.516, 8.926], [6.666, 4.734, 7.77], [5.213, 7.354, 9.228], [2.9, 3.439, 17.298], [4.788, 8.552, 5.483], [7.136, 2.131, 13.21], [4.887, 5.937, 9.984], [4.737, 2.256, 7.25], [4.944, 0.666, 10.914], [1.644, 3.34, 8.781], [6.424, 5.077, 6.176], [4.209, 9.735, 11.034], [0.396, 9.877, 12.327], [6.389, 10.092, 13.727], [1.469, 3.288, 18.083], [8.926, 6.031, 8.04], [8.643, 1.626, 8.978], [3.774, 10.405, 6.756], [7.342, 0.814, 14.164], [9.018, 5.037, 11.228], [4.245, 7.67, 7.987], [7.83, 5.786, 5.675], [5.037, 8.633, 10.169], [1.404, 4.589, 6.539], [3.32, 2.104, 16.488], [1.039, 9.396, 10.864], [8.938, 6.659, 6.53], [8.978, 0.225, 6.758], [2.596, 9.723, 10.705], [2.813, 1.052, 8.837], [1.466, 3.369, 13.962], [2.574, 2.423, 9.767], [1.86, 2.098, 11.149], [3.934, 4.863, 10.808], [0.6, 6.146, 13.768], [8.029, 9.513, 7.316], [7.757, 4.151, 17.63], [9.777, 2.32, 25.043], [4.529, 10.153, 23.942], [1.03, 8.714, 25.466], [6.278, 2.318, 25.043], [5.622, 8.228, 16.642], [9.777, 7.569, 25.042], [2.73, 10.752, 19.72], [2.779, 9.036, 23.649], [8.027, 10.156, 23.945], [2.778, 7.566, 25.039], [7.78, 7.468, 21.265], [1.025, 6.273, 25.408], [1.028, 4.902, 23.94], [9.793, 1.316, 21.324], [8.023, 6.276, 25.415], [2.903, 1.345, 21.42], [8.014, 2.406, 21.456], [8.029, 3.468, 25.469], [9.688, 2.744, 19.557], [6.278, 3.788, 23.654], [4.518, 8.771, 15.074], [8.029, 8.717, 25.469], [4.527, 8.714, 25.468], [8.026, 4.906, 23.943], [1.155, 2.446, 21.316], [0.739, 4.827, 15.309], [6.273, 1.248, 21.217], [8.151, 10.435, 21.827], [2.778, 3.786, 23.648], [4.526, 3.465, 25.467], [5.635, 5.105, 17.632], [8.023, 1.026, 25.418], [9.766, 1.067, 23.458], [7.982, 4.968, 21.754], [0.522, 6.029, 16.978], [1.03, 3.464, 25.467], [2.773, 1.062, 23.457], [2.983, 6.383, 21.305], [4.812, 7.48, 20.909], [6.834, 6.586, 16.784], [7.867, 3.74, 19.872], [2.617, 4.572, 16.097], [4.514, 10.349, 21.794], [0.982, 5.45, 21.784], [1.028, 10.152, 23.941], [9.777, 9.04, 23.654], [6.273, 1.065, 23.457], [1.025, 1.023, 25.41], [4.528, 4.903, 23.94], [2.774, 6.312, 23.456], [4.367, 6.8, 17.596], [4.631, 9.673, 17.723], [6.278, 7.566, 25.042], [6.272, 6.315, 23.456], [6.212, 6.177, 21.353], [6.563, 2.294, 19.375], [1.044, 10.4, 21.804], [4.528, 1.023, 25.413], [9.908, 3.39, 15.849], [6.279, 9.039, 23.654], [8.564, 1.073, 17.578], [9.766, 6.316, 23.456], [9.566, 6.427, 21.37], [10.072, 2.305, 17.562], [9.778, 3.79, 23.654], [2.778, 2.317, 25.04], [1.103, 9.451, 19.904], [4.528, 6.272, 25.412], [4.481, 5.139, 21.854], [8.856, 8.024, 18.341], [0.689, 9.676, 14.909], [0.675, 0.852, 17.05], [9.544, 5.34, 19.622], [2.469, 5.468, 19.635], [6.643, 2.155, 10.985], [8.908, 6.109, 17.568], [10.333, 8.082, 20.721], [4.252, 9.151, 12.542], [7.115, 9.466, 16.71], [3.827, 3.158, 14.259], [10.683, 2.132, 12.584], [6.433, 5.269, 19.561], [6.401, 10.223, 19.741], [2.243, 6.841, 18.048], [8.341, 0.541, 11.209], [9.556, 9.581, 16.851], [6.94, 1.484, 15.575], [4.394, 9.302, 19.904], [0.892, 4.102, 20.03], [8.966, 10.793, 14.044], [4.502, 4.387, 12.233], [5.488, 4.222, 15.752], [6.474, 0.818, 17.689], [4.122, 3.92, 18.203], [7.573, 3.842, 15.142], [8.273, 9.122, 20.11], [2.644, 10.385, 16.371], [9.901, 10.57, 19.699], [4.566, 2.329, 21.254], [9.009, 5.844, 15.109], [1.354, 8.83, 17.901]]}, "run_times": ["melt and quench of 2 cells with the learned potential PET-MAD, 64 runs (174 atoms): 2,757 to 5,370 s each on 4 vCPUs (AMD EPYC, Intel Xeon).", "r²SCAN relaxation, 128 runs (174 atoms): 119 to 1,285 s each on 16 vCPUs (AMD EPYC, Intel Xeon).", "HSE06 single point, 3 runs (174 atoms): 583 to 1,109 s each on 16 vCPUs (AMD EPYC, Intel Xeon)."]}